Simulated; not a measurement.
{"formula": "DyYS2Br2", "space_group": "Pmm2", "property": "band gap", "method": {"name": "HSE06, without phonons or spin–orbit coupling", "program": "our DFT code", "known_error": "In our tests on six semiconductors with 4f electrons in the core, HSE06's gap was narrower than the measured one, mostly an edge of absorption, by 0.35 eV on average and by up to 0.6."}, "notes": ["Real 4f levels can lie within the gap, and absorb light below it.", "The remaining notes are on the crystal's structure and ground state.", "Dy is calculated as trivalent, with its 4f electrons held in the core, so their moment and levels are left out. Its PAW file is pslibrary's, regenerated with an added f projector that was set by agreement with VASP."], "caution": "The crystal's structure or ground state is in some doubt; see the notes after the results.", "structure": {"cell": {"a": 4.055, "b": 5.356, "c": 8.002}, "sites": [["Dy", "1a", 0, 0, 0], ["Y", "1d", 0.5, 0.5, 0.2831], ["S", "1b", 0, 0.5, 0.0528], ["S", "1c", 0.5, 0, 0.2295], ["Br", "1b", 0, 0.5, 0.5256], ["Br", "1c", 0.5, 0, 0.7582]], "relaxed_in": "r²SCAN+rVV10", "starting_structure": "a calculated one from the Open Quantum Materials Database"}, "values": {"band_gap_eV": 3.8, "gap_type": "direct", "valence_top_at": "Γ", "conduction_bottom_at": "Γ", "least_direct_gap_eV": 3.8}, "ground_state": {"method": "r²SCAN+rVV10", "program": "our DFT code", "energy_above_hull_meV_per_atom": 2, "band_gap_eV": 3.18, "magnetic_order_without_4f_moments": "none"}, "notes_on_the_results": {"notes": ["The remaining notes are on the crystal's structure and ground state.", "The crystal's relaxation moved far from the starting structure."]}, "run_times": {"this_property": ["Our DFT code, HSE06 single point with band energies (6 atoms, 32 k-points, bands at 2 k-points): 25 s on 16 vCPUs (Intel Xeon)."]}}